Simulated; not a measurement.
{"formula": "Ni2RhTe2", "space_group": "P2_1/m", "property": "magnetic ground state among collinear orders", "method": {"name": "r²SCAN", "program": "dft", "known_error": "On metals of V to Ni other than oxides and halides in our tests, it told rightly whether a magnet has a net moment or is an antiferromagnet in 82 of 96, made strong magnets' net moments 14% too large on average, and gave moments to 13 of 22 that have no magnetic order. Its competing phases and elements may have used any of our builds. Put on one zero, their energies agreed within 0.13 meV per atom in nine of ten, but about one magnetic run in fifty ended in another state."}, "notes": ["The moments are spins alone, and a site's is that within a sphere whose radius is about 0.4 of its atom's shortest bond.", "A label such as Ni1 counts that element's sites, in the structure's order.", "The values with spin–orbit coupling rest on a further run, with no atom moved and the spins started along c. All the others leave it out.", "Plain r²SCAN's moments in the antiferromagnetic metals that we tested were about right where the measured ones are large, but 1 to 2 μB too high where those are about 2 μB or less. Plain r²SCAN also gives moments, small or large, to many metals that have no magnetic order."], "caution": "Some of these results are doubtful; see the notes after them.", "structure": {"cell": {"a": 6.178, "b": 3.816, "c": 7.803, "beta": 91.11}, "sites": [["Ni", "2e", 0.0032, 0.25, 0.3834], ["Ni", "2e", 0.2914, 0.25, 0.62], ["Rh", "2e", 0.9843, 0.25, 0.8658], ["Te", "2e", 0.7064, 0.25, 0.6126], ["Te", "2e", 0.7291, 0.25, 0.1304]], "relaxed_in": "r²SCAN", "starting_structure": "a calculated one from the Open Quantum Materials Database"}, "values": {"magnetic_order": "antiferromagnetic", "kind_of_order_is_decided_in_this_method": false, "net_moment_μB_per_formula_unit": 0.0, "site_moments_μB": {"Ni1": [0.41, -0.41], "Ni2": [0.07, -0.07], "Rh": [0.2, -0.2]}, "with_spin_orbit": {"sizes_of_spin_moments_μB": {"Ni": {"from": 0.07, "to": 0.4}, "Rh": 0.19}}, "without_it_on_the_same_k_points": {"sizes_of_spin_moments_μB": {"Ni": {"from": 0.08, "to": 0.41}, "Rh": 0.2}}, "list_of_orders": [{"order": "the ground state's order (spins opposed in none of the Ni1–Ni1 pairs at 2.64 Å, all at 6.18 Å, all of the Rh–Rh pairs at 6.18 Å and none of the Ni1–Ni1 pairs at 6.28 Å)", "energy_meV_per_magnetic_atom": -3.0}, {"order": "parallel spins", "energy_meV_per_magnetic_atom": 0}, {"order": "spins opposed in none of the Ni1–Ni1 pairs at 2.64 Å, all at 6.18 Å and all at 6.28 Å (0.1 μB on Rh)", "energy_meV_per_magnetic_atom": 9.8}]}, "ground_state": {"method": "r²SCAN", "program": "dft", "energy_above_hull_meV_per_atom": 110}, "notes_on_the_results": {"notes": ["By their coarse meshes of k-points, the list's energies can be several meV off.", "The magnetic order is undecided, since the lowest states are too close to rank with confidence. One of them has a net moment of 0.6 μB per formula unit, and the values are for another. Spins are parallel out to 6.01 Å, and opposed in all of the Ni1–Ni1 pairs at 6.18 Å and in none at 6.28 Å. The spins form alternating (100) layers, 6.2 Å apart.", "This is the lowest state found from 27 collinear starts. The list's distances and energies, per magnetic atom, are from rougher runs with fewer k-points, on the structure relaxed from parallel spins. With the full k-points, and relaxed only where that promised a gain, this state lies 2.2 meV per magnetic atom below parallel spins. Relaxing this order promised next to no gain, so its structure is the one to which the parallel start relaxed. The list leaves out further states, from +15.2 up. The atoms that count as magnetic here are half of the Ni."]}}